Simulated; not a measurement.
{"formula": "ZnInGeAs3", "space_group": "Cm", "property": "point defect", "of": {"defect": "In vacancy"}, "method": {"name": "HSE06 supercell at one k-point, with the atoms held where r²SCAN+rVV10 left them after a search in PBEsol, and corrected for its size", "program": "VASP 6.6.1, with our DFT code for the band gap and the permittivities, our DFT code for the step to the valence-band top, and pydefect 0.10.1 for the correction", "known_error": "This sort of defect wasn't checked systematically, but donors' levels deeper than 0.1 eV were 0.3 eV from measured ones on average, and anion vacancies' 0.5 eV; those tests had no host whose gap r²SCAN closes. Any check of this hybrid's levels against measurement, here or in the notes, used r²SCAN's step from the supercell's highest filled level to the valence-band top. None was repeated with the hybrid's own step, which is used here. That step is calculated in our DFT code, and is taken to be the same in VASP."}, "notes": ["At a charge of −1 or above, the vacancy's holes can bond the anions around it in many ways. So further starting structures brought those anions together, or moved one towards the empty site. The most promising new structures, if any, were also relaxed in r²SCAN+rVV10, and count where it finds them clearly lower. A still lower one isn't ruled out."], "caution": "Some of these results are doubtful; see the notes after them.", "structure": {"cell": {"a": 13.531, "b": 4.082, "c": 5.804, "beta": 115.29}, "sites": [["Zn", "2a", 0, 0, 0], ["In", "2a", 0.3321, 0, 0.3172], ["Ge", "2a", 0.662, 0, 0.6373], ["As", "2a", 0.1545, 0, 0.8793], ["As", "2a", 0.5065, 0, 0.229], ["As", "2a", 0.8328, 0, 0.5982]], "relaxed_in": "r²SCAN+rVV10", "starting_structure": "a calculated one from the Alexandria database"}, "values": {"host_band_gap_eV": 0.3, "stable_charges": [1, -1], "further_charges_may_be_stable": true, "transition_levels": [{"charges": "+1/-1", "above_valence_band_eV": 0.26, "below_conduction_band_eV": 0.05}]}, "ground_state": {"method": "r²SCAN+rVV10", "program": "our DFT code", "energy_above_hull_meV_per_atom": 26, "magnetic_order": "none"}, "notes_on_the_results": {"notes": ["Charges from +1 to −3 were calculated, in a supercell of 48 atoms whose images lie 10.0 Å apart. There, at one mean-value k-point, away from Γ, VASP relaxed 30 defect structures with PBEsol, and then, with r²SCAN+rVV10, the best at each charge that the defect held. A relaxation stops, often at its first step in the second functional, once it is predicted to gain under 4 meV more in the first or 8 meV in the second, and that gain is counted. One that runs out of steps may have up to 50 meV left. The size correction (after Kumagai and Oba) uses a static permittivity of 14.4 to 15.1 by axis, from our DFT code's perturbation theory with r²SCAN. That functional gives this crystal next to no gap, so the permittivity is a rough one, from a coarse k-mesh that avoids the points of high symmetry.", "VASP then ran HSE06 on three of the defect's structures and on the perfect cell, with the atoms held. Those are the states that were stable in r²SCAN or might become so, and the hybrid hasn't tested any other charge. The valence-band top is the perfect cell's highest level, moved by HSE06's own step from its k-point to the true top, and the gap of 0.3 eV is HSE06's by our DFT code. The step from the perfect cell's highest filled level to the valence-band top is 0.69 eV, by two HSE06 runs in our DFT code on r²SCAN+rVV10's structures: the perfect supercell at its one k-point, and the crystal's own cell on a k-mesh. Having only one k-point shifts that level, usually downwards through the exact exchange, and counting the step from it cancels that error.", "A hybrid can put a charge's structures and spins in another order than r²SCAN+rVV10 does, and tends to favour bonds between anions. So any other one that r²SCAN+rVV10 had relaxed was to be repeated too, if by r²SCAN+rVV10's differences of energy it would come within 0.2 eV of being stable in HSE06, within 0.5 eV at a charge that HSE06 hadn't yet run, or within 0.8 eV where it has more such bonds than r²SCAN+rVV10's choice. None came so near.", "As the Fermi level rises through the gap, the defect's charge goes from +1 to −1. (+1/−1) lies 0.26 eV above the valence-band top and 0.05 eV below the conduction-band bottom. It takes more than one electron at once, but there the charge 0 lies 0.04 eV higher by a hydrogen-like estimate, so near that a negative U isn't shown.", "Counting from the valence-band top, the study from r²SCAN+rVV10's energies, in the same gap, has (+1/−1) at 0.12 eV.", "At a charge of −1, one As atom nearby moves 2.5 Å, into the empty site, and then has 3 As at 2.50 Å. At a charge of +1, one As atom nearby moves 2.5 Å, into the empty site, and then has 3 As at 2.49 to 2.55 Å.", "At a charge of −1 and +1 it has in effect become As on In's site beside a vacancy of As. No barrier to that change was calculated, so a plain vacancy may persist, with other levels. Only the nearest neighbours are listed, so longer bonds may be left out.", "The level (+1/−1) lies so near the conduction-band bottom that the charge −1 may not be stable.", "The remaining notes are on the crystal's structure and ground state.", "The ground state's bands, in r²SCAN+rVV10, touch or overlap only slightly, and that functional can close a real gap."]}, "run_times": {"this_property": ["Our DFT code, r²SCAN single point, 2 runs (6 atoms): 9 s (64 k-points) and 33 s (576 k-points) on 4 vCPUs.", "Our DFT code, r²SCAN single point with band energies, 2 runs (6 atoms, 320 k-points): 16 s (bands at 414 k-points) and 26 s (bands at 1,353 k-points) on 16 vCPUs (AMD EPYC).", "Our DFT code, r²SCAN single point with band energies, 2 runs (6 atoms): 9 s (135 k-points, bands at 4 k-points) and 12 s (320 k-points, bands at 15 k-points) on 4 vCPUs (AMD EPYC).", "Our DFT code, HSE06 single point with band energies, 4 runs (6 atoms, 135 k-points): from 96 s (bands at 4 k-points) to 2.7 min (bands at 6 k-points) on 16 vCPUs (AMD EPYC), summing to 9.1 min.", "Our DFT code, r²SCAN DFPT permittivity and Born charges with their ground state (6 atoms, 72 k-points): 81 s on 16 vCPUs (AMD EPYC).", "Our DFT code, r²SCAN DFPT Γ-point phonons with their ground state (6 atoms, 72 k-points): 6.0 min on 16 vCPUs (AMD EPYC).", "pydefect, finite-size charge corrections, 35 runs: 2 s each on 4 vCPUs, summing to 70 s.", "Our DFT code, HSE06 single point of the perfect supercell for the step to the valence-band top (48 atoms, 1 k-point): 10 s on 16 vCPUs (Intel Xeon).", "Our DFT code, HSE06 single point with band edges for the step to the valence-band top (6 atoms, 140 k-points): 12 s on 16 vCPUs (Intel Xeon).", "Its runs, timed or not, include those on the perfect crystal, and the semilocal search for the defect's structures."]}}